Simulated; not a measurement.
{"formula": "C14H15NO5S", "space_group": "Cc", "property": "refractive index and optical absorption", "method": {"name": "r²SCAN+rVV10 by independent particles, moved to HSE06's gap, without excitons, local fields, phonons or spin–orbit coupling", "program": "dft", "known_error": "In our tests on three crystals of molecules or rare-gas atoms the refractive index was 6 to 9% too high, partly because their relaxed cells are denser than the measured ones."}, "notes": ["Local fields, which are strong in a molecule or a molecular ion, would lower the index most along its bonds, and can halve the birefringence, though they hardly changed a carbonate's.", "The onsets rest on HSE06's gap, which is too narrow in such crystals, and leave out excitons, which lower a real edge and so take back much of that error, or reverse it. In our two tests, that gap lay 0.3 and 0.4 eV above the measured edge of absorption.", "Coordinates of k are in the reciprocal axes of the conventional cell.", "The remaining notes are on the crystal's structure and ground state.", "In a crystal of molecules, the gap in r²SCAN+rVV10 was typically 35 to 45% narrower than by G₀W₀ in our tests."], "structure": {"cell": {"a": 11.097, "b": 20.061, "c": 7.517, "beta": 130.14}, "sites": [["C", "4a", 0, 0.0102, 0], ["C", "4a", 0.0156, 0.2103, 0.3801], ["C", "4a", 0.0125, 0.4123, 0.804], ["C", "4a", 0.0542, 0.1097, 0.6199], ["C", "4a", 0.0524, 0.4699, 0.3515], ["C", "4a", 0.1289, 0.1568, 0.5542], ["C", "4a", 0.1613, 0.4004, 0.013], ["C", "4a", 0.2028, 0.4791, 0.5701], ["C", "4a", 0.2562, 0.3551, 0.6661], ["C", "4a", 0.2537, 0.455, 0.142], ["C", "4a", 0.3046, 0.4265, 0.7292], ["C", "4a", 0.3662, 0.315, 0.6483], ["C", "4a", 0.4472, 0.4422, 0.9404], ["C", "4a", 0.4569, 0.0235, 0.2188], ["H", "4a", 0.0084, 0.4202, 0.2841], ["H", "4a", 0.0761, 0.2426, 0.343], ["H", "4a", 0.0952, 0.1892, 0.9683], ["H", "4a", 0.146, 0.0846, 0.783], ["H", "4a", 0.1357, 0.3514, 0.503], ["H", "4a", 0.1747, 0.1274, 0.4866], ["H", "4a", 0.1546, 0.1218, 0.1514], ["H", "4a", 0.2051, 0.3505, 0.0774], ["H", "4a", 0.2308, 0.1811, 0.7129], ["H", "4a", 0.2569, 0.3319, 0.7991], ["H", "4a", 0.3008, 0.2718, 0.5376], ["H", "4a", 0.3411, 0.0158, 0.0514], ["H", "4a", 0.3955, 0.345, 0.5593], ["H", "4a", 0.4816, 0.2581, 0.9609], ["H", "4a", 0.4849, 0.3605, 0.148], ["O", "4a", 0.1274, 0.0303, 0.1769], ["O", "4a", 0.3586, 0.2552, 0.1961], ["O", "4a", 0.3992, 0.4409, 0.3462], ["O", "4a", 0.4172, 0.1418, 0.1696], ["O", "4a", 0.4423, 0.1742, 0.5093], ["N", "4a", 0.1738, 0.1705, 0.1318], ["S", "4a", 0.3536, 0.19, 0.2691]], "relaxed_in": "r²SCAN+rVV10", "starting_structure": "a measured one from the Crystallography Open Database"}, "values": {"refractive_index_at_long_wavelengths": 1.79, "electronic_permittivity": 3.19, "refractive_index_at_589_nm": 1.85, "refractive_index_at_589_nm_by_polarisation": {"at 23° from c": 1.58, "along b": 1.86, "at 63° from a": 2.08}, "birefringence_at_long_wavelengths": 0.401, "birefringence_at_589_nm": 0.504, "abbe_number": 14, "onset_of_direct_absorption_at_1_per_μm_eV": 3.64, "onset_above_band_gap_eV": 0.0, "onset_of_direct_absorption_at_10_per_μm_eV": 3.66, "direct_absorption_at_589_nm_per_μm": 0, "efficiency_of_an_ideal_solar_cell_0.5_μm_thick_by_direct_absorption_percent": 0.7}, "ground_state": {"method": "r²SCAN+rVV10", "program": "dft", "energy_above_hull_meV_per_atom": 206, "magnetic_order": "none"}, "notes_on_the_results": {"notes": ["Every transition is moved up by 0.71 eV, which makes the least direct gap 3.64 eV, as in HSE06. That is also its band gap.", "The transition across r²SCAN+rVV10's least direct gap, at the zone-boundary point k = (0.5, 0.5, 0), is allowed: its Kane energy 2|p|²/m is 1.26 eV, as a mean over polarisations. That is summed over the 2 transitions within about 0.03 eV of the lowest.", "Some polarisation reaches 1 per μm at 3.64 eV, and at 4.39 eV all of them do, a spread of 0.74 eV. The first polarisation lies at 65° from a and the last at 10° from a, 55° apart. In between, the strongest absorption falls back to 0.00 per μm, at 4.29 eV.", "Up to 11 eV, the mean ε₂, smoothed by 0.1 eV, has 5 peaks, of which the lowest in energy and the most prominent are 4.2 at 3.9 eV, 1.3 at 4.5 eV, 2.3 at 5.5 eV and 2.8 at 6.0 eV.", "The remaining notes are on the crystal's structure and ground state.", "Its volume ends 6% smaller than in the measured structure from which it began. The calculation leaves out thermal and zero-point expansion."]}, "run_times": {"this_property": ["HSE06 single point with band energies (72 atoms, 16 k-points, bands at 2 k-points): 72 s on 32 vCPUs (Intel Xeon).", "r²SCAN+rVV10 single point with independent-particle optics (72 atoms, 32 k-points, 275 bands, k·p interpolation between the k-points): 1.9 min on 16 vCPUs (Intel Xeon).", "r²SCAN+rVV10 single point with independent-particle optics (72 atoms, 32 k-points, 1 k-point for the optics, 98 empty bands): 73 s on 16 vCPUs (Intel Xeon).", "Together these used 89 vCPU-minutes."]}}